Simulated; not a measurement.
{"formula": "LaPd2O4", "space_group": "I4_1/a", "property": "surface energy and work function", "of": {"face": "(1 0 1)", "terminations": ["O, with LaO at 0.25 Å beneath it as cut", "O, with O at 0.99 Å and 3 Pd at 1.12 Å beneath it as cut"]}, "method": {"name": "r²SCAN on a slab", "program": "dft", "known_error": "In our r²SCAN tests on four faces of Fe and Ni, work functions were 0.25 to 1.0 eV too low, and Fe's mean surface energy matched measurement; other magnets' are untested."}, "notes": ["The slab was started in the crystal's magnetic order, and no other was tried at the face.", "The surface stress is rough: in our test on one face of a metal, it went from 0.8 to 1.9 N/m with the mesh and the thickness.", "The cut breaks 11.3 La–O (2.47 to 2.57 Å) and 5.7 Pd–O (2.00 to 2.01 Å) bonds per nm², for the two new faces together.", "The slab's two sides differ, so its energy and stress are their means, and any pair of numbers is in the order of the terminations.", "The slab is bare and stoichiometric. A learned potential (PET-OMat) chose its cut and starting positions, from which r²SCAN relaxed it, with its middle held. A reconstruction may have been missed, and no other thickness was tried.", "The remaining notes are on the crystal's structure and ground state.", "Without a U, r²SCAN can turn an insulating oxide or halide with moments into a metal.", "r²SCAN can give a metal moments that are too large, or that the real one lacks, and can choose the wrong order."], "caution": "The crystal's structure or ground state is in some doubt; see the notes after the results.", "structure": {"origin_choice": 2, "cell": {"a": 5.935, "c": 10.306}, "sites": [["La", "4a", 0, 0.25, 0.125], ["Pd", "8d", 0, 0, 0.5], ["O", "16f", 0.1495, 0.0434, 0.3265]], "relaxed_in": "r²SCAN", "starting_structure": "a calculated one from the Materials Project", "slab": {"atoms": 28, "thickness_A": 10.3, "surface_cell": {"a": 5.94, "b": 6.65, "gamma": 116.5}}}, "values": {"mean_surface_energy_J_per_m2": 1.35, "work_function_eV": [4.43, 5.81], "mean_tensile_surface_stress_averaged_over_directions_N_per_m": 0.5, "outer_atoms_move_out_from_slab_middle_A": [{"O": -0.1}, {"O": -0.14}]}, "ground_state": {"method": "r²SCAN", "program": "dft", "energy_above_hull_meV_per_atom": 0, "magnetic_order": "ferromagnetic", "kind_of_order_is_decided_in_this_method": false}, "notes_on_the_results": {"notes": ["The remaining notes are on the crystal's structure and ground state.", "The magnetic order is undecided, since the lowest states are too close to rank with confidence."]}, "run_times": {"this_property": ["The learned potential PET-OMat, first guess at the structure, which DFT may not use (14 atoms): 10 s on 4 vCPUs (Intel Xeon).", "The learned potential PET-OMat, screening and relaxations of candidate slabs, 3 runs (at most 96 atoms): from 1.9 min (1 face) to 3.0 min (12 faces) on 16 vCPUs, summing to 6.9 min.", "r²SCAN relaxation in a fixed cell, 5 runs (spin-polarised, cell with vacuum): from 1.8 min (56 atoms, 25 k-points, 6 steps) to 7.9 min (56 atoms, 24 k-points, 7 steps) on 16 vCPUs, summing to 20 min.", "r²SCAN single point, 13 runs (spin-polarised): from 2.2 min (56 atoms, 49 k-points, cell with vacuum) to 9.2 min (56 atoms, 54 k-points, cell with vacuum) on 16 vCPUs (AMD EPYC), summing to 48 min.", "Together these used 20 vCPU-hours.", "These runs were for 5 cuts of its faces together."]}}